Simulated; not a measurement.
{"formula": "Ag2GaAlO4", "space_group": "I-4", "property": "lattice thermal conductivity", "of": {"temperature_K": 600}, "method": {"name": "the phonons' Boltzmann equation with three-phonon, four-phonon and isotope scattering, and wave-like tunnelling between branches, on forces from r²SCAN", "program": "The DFT code, phono3py 4.13 and FourPhonon 1.3, with our own scripts for the force constants", "known_error": "In our tests near 300 K, some in PBEsol, crystals that were too anharmonic for this method or had imaginary modes came out at 0.3 to 4 times the measured value."}, "notes": ["Ga and Al are ordered here on sites with like surroundings, over which a real sample may mix them at random. The conductivity is the ordered model's. Scattering by disorder is left out, so the disordered alloy's may be several times lower, above all where it mixes unlike masses.", "An element's sites are numbered in the order in which the structure lists them.", "Wavevectors q are in the reciprocal axes of the conventional cell.", "The remaining notes are on the crystal's structure and ground state.", "r²SCAN puts Cu's and Ag's filled d levels too high, so such a compound's gap is typically 0.8 to 1.5 eV too narrow, and can close."], "caution": "Some of these results are doubtful; see the notes after them.", "values": {"conductivity_W_per_m_K": null}, "structure": {"cell": {"a": 5.042, "c": 8.234}, "sites": [["Ag", "2a", 0, 0, 0], ["Ag", "2c", 0, 0.5, 0.25], ["Ga", "2b", 0, 0, 0.5], ["Al", "2d", 0, 0.5, 0.75], ["O", "8g", 0.1529, 0.2563, 0.6285]], "relaxed_in": "r²SCAN", "starting_structure": "a calculated one from the Alexandria database"}, "ground_state": {"method": "r²SCAN", "program": "dft", "energy_above_hull_meV_per_atom": 90, "magnetic_order": "none"}, "notes_on_the_results": {"notes": ["The conductivity isn't settled, since at 600 K the calculated widths of its phonons are on average 15.6% of their frequencies, counting none as over 100%, and we trust this perturbation theory only up to 8%. Without four-phonon scattering, whose calculated rates are unsure once they are so high, the mean width would be 8.6%. The fitted force constants give no imaginary phonon.", "The solution itself came to 0.73 W/(m K), as a mean over directions. That and the figures below may be far off, and count as no values. In our tests, crystals that were too anharmonic mostly came out at 0.4 to 0.9 times their measured conductivities, but CuI at 4 times. The force constants were fitted to the forces in 178 randomly displaced supercells, with Born charges found by perturbation theory with r²SCAN.", "By direction, the solution came to 0.77 W/(m K) in the plane of a and b, and 0.64 along c.", "The heat capacity is 2.93 MJ/(m³ K). In displacements as large as classical thermal motion's, the cubic forces are 27% of the harmonic ones. The strongest bonds set that figure, which says little of a loosely held atom. Over all the modes, most of which carry little heat, the phonons' widths are on average 15.6% of their frequencies, and would be 8.6% without four-phonon scattering. Four-phonon collisions make 48% of the scattering of those that carry the heat.", "Half of the heat is carried by phonons below 72 cm⁻¹, and nine tenths below 295, in a spectrum that reaches 832 and whose widest gap runs from 579 to 762. Half is carried by free paths of over 0.58 nm, in modes that hold 4.9% of the heat capacity. Half is carried by phonons that are faster than 1.5 km/s, and half by those that live longer than 0.42 ps. These medians follow whichever modes still carry the heat, so more scattering can raise them.", "By frequency, in steps of 50 cm⁻¹ from zero, the shares of the heat are 37, 22, 12, 9, 4, 7, 3, 1 and 1%, with 5% above 450. By branch, counted from the lowest at each wavevector, the first 6 carry 18, 13, 11, 4, 5 and 6%, and the other 18 together 43%.", "These are the 8 modes with the largest shares of the heat on this mesh of 1,134 wavevectors, each with its number of equivalent wavevectors, its frequency, speed and lifetime, and their joint share: branch 1 at q = (1/9, 0, 1/7), ×8, 15 cm⁻¹, 1.5 km/s, 9.2 ps, 3.7%; branch 2 at q = (1/9, 0, 0), ×4, 15 cm⁻¹, 2.0 km/s, 7.9 ps, 3.4%; branch 1 at q = (1/9, 0, 0), ×4, 10 cm⁻¹, 2.0 km/s, 4.8 ps, 2.0%; branch 3 at q = (1/9, 0, 0), ×4, 37 cm⁻¹, 4.2 km/s, 0.94 ps, 1.9%; branch 3 at q = (0, 0, 1/7), ×2, 26 cm⁻¹, 4.1 km/s, 2.6 ps, 1.7%; branch 1 at q = (1/9, 0, 2/7), ×8, 23 cm⁻¹, 1.6 km/s, 4.4 ps, 1.6%; branch 2 at q = (1/9, 0, 1/7), ×8, 21 cm⁻¹, 2.2 km/s, 1.7 ps, 1.4%; branch 3 at q = (1/9, 0, 1/7), ×8, 41 cm⁻¹, 3.5 km/s, 0.67 ps, 1.4%. The modes nearest Γ also stand for the longer waves that the mesh misses, so their shares, and those of the lowest frequencies, depend on the mesh. The four-phonon rates are sampled at random, so the lifetime and share of a mode that is scattered mostly that way can be far off.", "It would be 64% higher without four-phonon scattering, the same with one isotope of each element, and the same by relaxation times. Tunnelling between modes gives 65% of it, or 0.47 W/(m K), which is left out of the shares of the heat above. Our own correction for the longest sound waves, which phono3py's mesh samples poorly, gives 3% of the conductivity. In grains of 100 nm, whose walls scatter every phonon, it is 0.72 W/(m K), or 99% as much. That includes 0.48 W/(m K) of tunnelling, which was calculated again with the walls' scattering added to the modes' widths. Of the heat in those grains, tunnelling aside, half is carried below 75 cm⁻¹ and nine tenths below 296, and the lowest three branches carry 40%. With tunnelling, the conductivity within such a grain is 0.77 W/(m K) along a, 0.77 along b and 0.64 along c. Tunnelling isn't calculated again for the mean values without four-phonon scattering and with one isotope of each element, but is held at 0.47 W/(m K).", "By the fitted force constants, the lowest optical mode at Γ is 53 cm⁻¹, moving the atoms mostly along c, with 98% of its kinetic energy on Ag (57% on Ag2 and 41% on Ag1); and the lowest mode of the waves that double the cell, at q = (1/2, 0, 1/2), is 29 cm⁻¹, moving the atoms mostly along c, with 77% of its kinetic energy on Ag (43% on Ag2 and 34% on Ag1). Under 40 cm⁻¹ the fit can be off by tens of cm⁻¹, and can hide a weak instability. A mode can be low because its atoms are heavy, so these shares needn't show which atom is held most loosely.", "At 600 K its phonons are strongly damped. Heat then also shifts their frequencies, which is left out, and can change the value by a third or more.", "A separate calculation of its harmonic spectrum, by frozen waves, found no imaginary mode at its own wavevectors."]}, "run_times": {"this_property": ["Drawing of randomly displaced supercells: 1 s on 4 vCPUs (Intel Xeon).", "r²SCAN single point, 158 runs: from 11 s (24 atoms, 16 k-points) to 40 s (40 atoms, 12 k-points) on 4 vCPUs (AMD EPYC), summing to 54 min.", "r²SCAN single point, 24 runs: from 9 s (24 atoms, 50 k-points) to 18 s (40 atoms, 16 k-points) on 16 vCPUs, summing to 4.7 min.", "r²SCAN DFPT permittivity and Born charges with their ground state (8 atoms, 6×6×6 k-mesh, further k-points of its own for the field's response): 38 s on 16 vCPUs (AMD EPYC).", "phono3py and FourPhonon, phonon Boltzmann transport with three-phonon scattering and randomly sampled four-phonon processes, after a fit of force constants to given forces (8 atoms, 1,134 three-phonon q-points): 2.5 min on 16 vCPUs (AMD EPYC).", "Together these used 5.7 vCPU-hours."]}}